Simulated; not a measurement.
{"material": "amorphous In₀.₉Hf₀.₁O₁.₅₅ on 4H-SiC", "family": "amorphous insulators on GaN and silicon carbide", "design": {"channel": "4H-SiC", "host": "In", "guest": "Hf", "share": 0.1, "nitrogen": 0}, "what": "one cell of amorphous In₀.₉Hf₀.₁O₁.₅₅", "formula": "Hf5In40O70", "method": "Quenched from the melt with the learned potential PET-MAD, which also gave the vibrations, and relaxed with its cell in r²SCAN (our DFT code). The gap with vibrations is from one snapshot, so its difference from the gap at rest is noisy. A gap is at Γ. It passes over one filled level for every 20 anions, and up to as many empty ones that are spread over fewer than ten atoms. The optical permittivity is from r²SCAN in VASP.", "check_against_measurements": {"summary": "Barriers for holes were compared with 18 photoemission values from three groups, mostly of simple oxides on GaN. A change of insulator within one group's values was 0.63 eV off, against 1.03 eV for predicting no change, but among the metal oxides alone it was hardly better than predicting no change. Barriers for electrons failed the same check (1.6 eV off, no better than no change), and oxynitrides, the interface's own dipole and the other properties are unchecked.", "properties": {"barrier for holes": {"bar": "missed, with an error in a change of 0.63 eV, where 0.5 was allowed and predicting no change gives 1.03", "least_change_taken_as_resolved": "0.65 eV"}}, "failed": {"barrier for electrons": "an error in a change of 1.63 eV, against a bar of 0.50 and 1.60 for predicting no change"}}, "known_limit": "Against 12 measured cases on GaN and SiC, ten of this method's conduction edges were within about 0.8 eV, as often high as low. MgO's was about 3 eV too low, and that of an oxide of Al and Ti 1.5 eV too high. So a change in the barrier for electrons between insulators was no better than predicting none.", "caveats": ["By our own rule, a cell is partly crystallised if its cations' strongest Bragg peak is over half a perfect crystal's. Glassy ones have 0.15 to 0.4 of it, and some lie between.", "The hybrid's gaps of these glasses can miss those of real films by about 2 eV either way. Silica's is 9.9 eV against a measured 8.9 (Afanas'ev and Stesmans, 2000), and MgO's barriers on GaN are 2.3 eV for holes and 0.1 for electrons, against a measured 1.2 and 2.8 (Supardan and colleagues, 2019)."], "quench_ps": 14.7, "partly_crystallised": false, "density_g_cm3": 6.872, "optical_permittivity_zz": 4.393, "gap_ev": {"r2scan": 1.592, "hse06": 2.556, "dielectric_dependent_pbe0": 3.077, "dielectric_dependent_pbe0_with_vibrations": 2.958}, "cations": {"Hf": {"anions_around": 6.4, "median_bond_angstrom": 2.113}, "In": {"anions_around": 5.325, "median_bond_angstrom": 2.154}}, "largest_force_left_ev_angstrom": 0.043, "structure_from_learned_potential": {"lattice_angstrom": [[11.71, 0.0, 0.0], [0.0, 11.71, 0.0], [0.0, 0.0, 11.71]], "sites_fractional": [["O", 0.3049, 0.7512, 0.8737], ["Hf", 0.45, 0.0444, 0.9821], ["O", 0.2129, 0.2001, 0.7293], ["O", 0.7097, 0.1412, 0.6979], ["In", 0.9494, 0.6334, 0.593], ["O", 0.8491, 0.9971, 0.9129], ["In", 0.8117, 0.3701, 0.0263], ["In", 0.8808, 0.166, 0.2733], ["In", 0.1404, 0.7385, 0.769], ["O", 0.9885, 0.4419, 0.3755], ["O", 0.58, 0.1035, 0.8776], ["In", 0.0575, 0.3045, 0.746], ["O", 0.4605, 0.8906, 0.6856], ["In", 0.5693, 0.3727, 0.3931], ["O", 0.9769, 0.7124, 0.9946], ["In", 0.5566, 0.4853, 0.1474], ["In", 0.1804, 0.4846, 0.5393], ["In", 0.1918, 0.7847, 0.4967], ["O", 0.7896, 0.0871, 0.4238], ["In", 0.4359, 0.6472, 0.4828], ["O", 0.4591, 0.6585, 0.3001], ["O", 0.6171, 0.702, 0.4947], ["O", 0.3919, 0.9143, 0.0849], ["O", 0.7995, 0.5863, 0.9107], ["O", 0.3764, 0.5141, 0.1011], ["In", 0.9119, 0.8159, 0.3386], ["O", 0.6333, 0.6753, 0.7493], ["O", 0.5813, 0.0406, 0.0988], ["In", 0.7271, 0.0846, 0.0095], ["O", 0.7311, 0.8545, 0.3562], ["O", 0.4751, 0.3561, 0.2403], ["In", 0.966, 0.897, 0.0046], ["O", 0.9982, 0.0144, 0.6647], ["O", 0.3647, 0.8132, 0.4421], ["O", 0.6274, 0.4356, 0.7421], ["O", 0.4084, 0.6384, 0.6669], ["O", 0.2861, 0.9718, 0.2927], ["In", 0.8452, 0.4744, 0.2753], ["In", 0.3718, 0.1282, 0.3416], ["O", 0.9248, 0.2313, 0.6457], ["O", 0.1565, 0.5798, 0.8606], ["In", 0.6637, 0.5614, 0.6053], ["In", 0.3242, 0.242, 0.584], ["O", 0.7985, 0.314, 0.2008], ["Hf", 0.1165, 0.3181, 0.3142], ["Hf", 0.4575, 0.7543, 0.7843], ["In", 0.0648, 0.2471, 0.0099], ["O", 0.3028, 0.0226, 0.8857], ["O", 0.7967, 0.0549, 0.1697], ["O", 0.5675, 0.8284, 0.2047], ["O", 0.0374, 0.1551, 0.8618], ["In", 0.6282, 0.5429, 0.8896], ["O", 0.0936, 0.7925, 0.3534], ["O", 0.7757, 0.232, 0.9155], ["In", 0.1598, 0.0204, 0.7599], ["In", 0.7235, 0.8493, 0.5355], ["O", 0.5296, 0.8867, 0.8928], ["O", 0.255, 0.2175, 0.2504], ["O", 0.9813, 0.0002, 0.346], ["O", 0.7218, 0.3217, 0.4791], ["In", 0.4336, 0.9556, 0.523], ["In", 0.7937, 0.7523, 0.8198], ["O", 0.9859, 0.2264, 0.4113], ["In", 0.8797, 0.1038, 0.7733], ["In", 0.6277, 0.264, 0.8057], ["O", 0.4907, 0.2243, 0.4621], ["O", 0.496, 0.6555, 0.9338], ["O", 0.2078, 0.3218, 0.4588], ["O", 0.894, 0.5114, 0.1006], ["In", 0.3146, 0.572, 0.943], ["O", 0.5161, 0.485, 0.5271], ["In", 0.3318, 0.271, 0.86], ["O", 0.1251, 0.6528, 0.5989], ["In", 0.4442, 0.4555, 0.6965], ["In", 0.3279, 0.3319, 0.1308], ["O", 0.2034, 0.8685, 0.6549], ["O", 0.7493, 0.8007, 0.9859], ["O", 0.6059, 0.9912, 0.5562], ["O", 0.2754, 0.7488, 0.1719], ["O", 0.4578, 0.2591, 0.7249], ["In", 0.577, 0.7873, 0.0342], ["O", 0.4072, 0.2074, 0.0137], ["In", 0.9564, 0.0784, 0.5086], ["Hf", 0.396, 0.8435, 0.252], ["O", 0.1925, 0.4415, 0.2256], ["In", 0.6619, 0.1598, 0.5223], ["O", 0.8319, 0.656, 0.2742], ["In", 0.6569, 0.9846, 0.2578], ["O", 0.0292, 0.4404, 0.6302], ["O", 0.4967, 0.9973, 0.3417], ["O", 0.3122, 0.0817, 0.5111], ["O", 0.4081, 0.4415, 0.8694], ["In", 0.2874, 0.5889, 0.2481], ["O", 0.2838, 0.4044, 0.656], ["O", 0.9757, 0.3787, 0.9062], ["In", 0.8984, 0.3596, 0.5195], ["O", 0.902, 0.8318, 0.1608], ["O", 0.0277, 0.2353, 0.1779], ["O", 0.8217, 0.5256, 0.5484], ["O", 0.0991, 0.8839, 0.8717], ["In", 0.6081, 0.9846, 0.7457], ["O", 0.661, 0.5007, 0.3048], ["O", 0.2678, 0.5968, 0.4297], ["Hf", 0.8357, 0.682, 0.0919], ["O", 0.6552, 0.6352, 0.1149], ["O", 0.1121, 0.964, 0.0854], ["In", 0.1211, 0.9424, 0.2566], ["O", 0.9527, 0.6857, 0.7624], ["O", 0.7528, 0.8856, 0.7096], ["O", 0.2153, 0.332, 0.9835], ["In", 0.6491, 0.6891, 0.3055], ["O", 0.8896, 0.7816, 0.5152], ["In", 0.241, 0.8789, 0.9928], ["In", 0.9855, 0.558, 0.907], ["O", 0.6348, 0.4069, 0.0032]]}, "structure_after_r2scan": {"lattice_angstrom": [[11.692, 0.248, -0.158], [0.248, 11.695, -0.084], [-0.158, -0.084, 11.68]], "sites_fractional": [["O", 0.305, 0.7542, 0.8718], ["Hf", 0.4501, 0.0433, 0.9815], ["O", 0.2146, 0.2029, 0.7283], ["O", 0.7093, 0.1435, 0.7028], ["In", 0.9492, 0.6263, 0.5937], ["O", 0.849, 0.9921, 0.9107], ["In", 0.816, 0.3654, 0.0313], ["In", 0.8818, 0.1638, 0.2727], ["In", 0.1369, 0.7373, 0.7692], ["O", 0.9894, 0.4447, 0.3793], ["O", 0.58, 0.1049, 0.8812], ["In", 0.0558, 0.3026, 0.7465], ["O", 0.4616, 0.8973, 0.6852], ["In", 0.5687, 0.3722, 0.3891], ["O", 0.9816, 0.7032, 0.9997], ["In", 0.5556, 0.489, 0.1438], ["In", 0.1782, 0.4843, 0.5329], ["In", 0.1919, 0.7807, 0.5015], ["O", 0.7891, 0.0899, 0.4221], ["In", 0.4358, 0.6481, 0.4781], ["O", 0.451, 0.6656, 0.2941], ["O", 0.6157, 0.7045, 0.4944], ["O", 0.3962, 0.9113, 0.0831], ["O", 0.8048, 0.5856, 0.914], ["O", 0.3713, 0.5217, 0.1021], ["In", 0.9126, 0.8146, 0.3443], ["O", 0.6334, 0.6772, 0.7506], ["O", 0.5828, 0.0354, 0.0996], ["In", 0.7274, 0.0786, 0.0107], ["O", 0.7326, 0.8567, 0.3604], ["O", 0.4803, 0.3582, 0.232], ["In", 0.9662, 0.8897, 0.0064], ["O", 0.9979, 0.0114, 0.6643], ["O", 0.3606, 0.8154, 0.4423], ["O", 0.6291, 0.436, 0.7435], ["O", 0.4103, 0.6423, 0.6642], ["O", 0.28, 0.9747, 0.2888], ["In", 0.8401, 0.4743, 0.2797], ["In", 0.3637, 0.129, 0.3405], ["O", 0.9231, 0.2305, 0.6459], ["O", 0.1595, 0.5795, 0.859], ["In", 0.6623, 0.5605, 0.6066], ["In", 0.3267, 0.2429, 0.5841], ["O", 0.7932, 0.3142, 0.2053], ["Hf", 0.1143, 0.3232, 0.3076], ["Hf", 0.4553, 0.7603, 0.7822], ["In", 0.0732, 0.2389, 0.0095], ["O", 0.2982, 0.0201, 0.8892], ["O", 0.797, 0.0507, 0.1725], ["O", 0.5699, 0.8273, 0.2083], ["O", 0.0415, 0.1486, 0.86], ["In", 0.6345, 0.5464, 0.8912], ["O", 0.0949, 0.7772, 0.3543], ["O", 0.7804, 0.2263, 0.9221], ["In", 0.1586, 0.0188, 0.7627], ["In", 0.7243, 0.8478, 0.5381], ["O", 0.5324, 0.8891, 0.8919], ["O", 0.2551, 0.2235, 0.2391], ["O", 0.9861, 0.9924, 0.3501], ["O", 0.72, 0.3225, 0.4816], ["In", 0.4355, 0.9552, 0.5201], ["In", 0.7923, 0.7516, 0.8233], ["O", 0.9883, 0.2261, 0.4087], ["In", 0.8805, 0.1033, 0.7758], ["In", 0.6267, 0.2671, 0.816], ["O", 0.4898, 0.2266, 0.4571], ["O", 0.497, 0.6585, 0.932], ["O", 0.2093, 0.3209, 0.4523], ["O", 0.8945, 0.5047, 0.1081], ["In", 0.3196, 0.58, 0.9405], ["O", 0.5165, 0.4863, 0.5248], ["In", 0.3322, 0.2783, 0.8571], ["O", 0.1239, 0.6507, 0.5997], ["In", 0.4461, 0.4581, 0.6949], ["In", 0.3285, 0.3387, 0.1284], ["O", 0.2049, 0.8648, 0.6594], ["O", 0.7516, 0.801, 0.9915], ["O", 0.6064, 0.9949, 0.5556], ["O", 0.2606, 0.7634, 0.1702], ["O", 0.4611, 0.2594, 0.7249], ["In", 0.5782, 0.7898, 0.0359], ["O", 0.4082, 0.2087, 0.0106], ["In", 0.9586, 0.0792, 0.5077], ["Hf", 0.3971, 0.8471, 0.2518], ["O", 0.1883, 0.4489, 0.2258], ["In", 0.6622, 0.1623, 0.5253], ["O", 0.8304, 0.6565, 0.2768], ["In", 0.6569, 0.9866, 0.2615], ["O", 0.0305, 0.4383, 0.6283], ["O", 0.4917, 0.9941, 0.3386], ["O", 0.3121, 0.0849, 0.5089], ["O", 0.4085, 0.4428, 0.8679], ["In", 0.2738, 0.6005, 0.2452], ["O", 0.2875, 0.4077, 0.6509], ["O", 0.9767, 0.375, 0.9039], ["In", 0.8981, 0.3573, 0.5184], ["O", 0.9134, 0.8248, 0.1654], ["O", 0.0219, 0.24, 0.1734], ["O", 0.8188, 0.5252, 0.5454], ["O", 0.095, 0.8812, 0.8733], ["In", 0.6089, 0.9887, 0.7454], ["O", 0.6564, 0.5043, 0.3063], ["O", 0.2678, 0.5969, 0.4288], ["Hf", 0.8411, 0.6773, 0.0946], ["O", 0.658, 0.6318, 0.1109], ["O", 0.106, 0.97, 0.086], ["In", 0.1199, 0.9203, 0.2525], ["O", 0.9506, 0.6817, 0.7636], ["O", 0.7523, 0.8835, 0.7119], ["O", 0.2127, 0.3336, 0.9817], ["In", 0.6496, 0.6907, 0.3078], ["O", 0.8919, 0.7785, 0.519], ["In", 0.2389, 0.8815, 0.9959], ["In", 0.991, 0.553, 0.9029], ["O", 0.6369, 0.4056, 0.9989]]}, "run_times": ["r²SCAN and HSE06 on the channel's crystal in our DFT code (8 atoms): 8 s on 16 vCPUs (Intel Xeon).", "melt, quench and vibrations of the glass with PET-MAD, 6 runs (115 atoms): 1,716 to 1,802 s each on 4 vCPUs (AMD EPYC).", "r²SCAN relaxation of the glass in our DFT code, 6 runs (115 atoms): 236 to 539 s each on 16 vCPUs (AMD EPYC, Intel Xeon).", "levels of the glass in our DFT code, once with HSE06 and twice with dielectric-dependent PBE0, 6 runs (115 atoms): 492 to 1,246 s each on 16 vCPUs (AMD EPYC, Intel Xeon).", "melt and quench of the insulator on the channel with PET-MAD, 10 runs (287 atoms): 749 to 1,466 s each on 16 vCPUs (AMD EPYC, Intel Xeon).", "r²SCAN relaxation of the stack in our DFT code, 10 runs (383 atoms): 252 to 558 s each on 16 vCPUs (AMD EPYC, Intel Xeon)."]}